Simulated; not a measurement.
{"what": "Modifying a surface, as before an etch: OH replaced by F, on amorphous HfO₂ with 6.7 OH per nm²", "coverage": "4 exchanges in the cell, which is 3.3 per nm²", "series": "The coverage changes, through 1, 2, 4, 6 and 8 in the cell.", "method": "Plane-wave PAW DFT in our DFT code, with a smooth cutoff centred on 570 eV, a Γ-centred 2×2 mesh, a dipole correction, and Gaussian smearing of 0.02 eV, extrapolated to zero. Slabs and gases were relaxed in r²SCAN+rVV10. RPBE, rev-vdW-DF2 and HSE06 are single points on the r²SCAN+rVV10 structures and lattice, and of those only rev-vdW-DF2 has dispersion. The cell keeps the untreated lattice, so a modified layer can be strained. Energies have no zero-point, thermal or spin–orbit terms, and none is a barrier. Each slab's energy had a search for lower electronic states, spin-polarised ones included (a lighter one in HSE06). Each gas is the lowest of a few shapes, in each functional's own lowest spin, which needn't be the measured ground state.", "starting_surface": "Hf₂₈H₁₄O₆₃, over 119.5 Å². The slab was cut from a glass that the learned potential PET-MAD-S 1.6 quenched from the melt, and that r²SCAN+rVV10 relaxed to zero stress. Its lower part is held, and carries three split water molecules. That potential placed the water, and annealed the slab, and r²SCAN+rVV10 then chose among several forms. This is one patch of 1.2 nm² of one glass, whose sites differ from each other and from other patches'.", "search": "Basin hopping with short anneals, on the learned potentials PET-MAD-XS and PET-MAD-S (1.6), which have no spin, tried 5,168 structures, with the added atoms on the surface, in its bonds and beneath it. From the lowest, 400 more were tried on another learned potential. The lowest structures with other added elements were also tried here, first on a learned potential. The surface's own atoms could move, but none was added or lost beyond the exchange, which fixes only the net composition. A structure didn't count if a molecule had come off (but for a hydride that hydrogen bonds hold), if two like added atoms had bonded, if one lay among the held atoms, or if it stood over 6 Å above the starting top. DFT calculated 20 of them and relaxed 20, with PET-MAD-S choosing the optimiser's steps. The lowest in this cell needn't be the real surface's form, nor one that it can reach.", "known_errors": "This surface's values haven't been checked against measurements. On elemental metals, r²SCAN+rVV10 overbound 14 measured adatoms by a mean 12% of their bonds (0.41 eV), and RPBE erred by 5%. Against nine measured enthalpies of reactions among main-group gases, the bare electronic energies were off by a mean 2% (0.16 eV) in r²SCAN+rVV10, 8% in RPBE, 5% in rev-vdW-DF2 and 2% in HSE06. Against four of tungsten's fluorides, which also lack spin–orbit coupling, r²SCAN+rVV10 overbound by a mean 7% (0.9 eV). Removal energies haven't been checked against measurements, and aren't etch rates. They can jump by several eV between coverages, with how well the hole heals. Of about 1,600 whose remaining atoms another calculation also reached, a fifth were over 10% lower with the rest in its lowest known form. RPBE's removal energies can be far below the others'. In one test each on Si, TiN and HfO₂, relaxing the slabs in RPBE at its own volume raised them by 1, 5 and 19% (up to 0.65 eV), which closed under a fifth of that difference. A second search, twice as hard and from another seed, ended over 0.05 eV a cell above or below the first in 3 of 78 plain overlayers, and in 33 of 76 rebuilt layers. Those 33 differed by a median 3% of the mean reaction energy (0.04 eV), and four by over 10%. On the same structures and one k-point, VASP differed from our DFT code by a mean 0.7% in both 173 reaction energies (0.01 eV) and 100 removal energies (0.03 eV). Lower structures can still have been missed. A rebuilt layer's shift of levels depends on the structure that its search ended in, which all the methods share. In 76 such layers a second search moved it by a mean 22% (0.24 eV) in r²SCAN+rVV10, and by up to 2 eV, with a change of sign. It moved 78 plain overlayers' shifts by a mean 4%, and seven of those by 0.05 to 0.5 eV.", "lowest_structure_in_r²SCAN+rVV10": "Back bonds broken in the cell, besides those of the atoms that were exchanged: 3. Added atoms that lie beneath a neighbour: 0. New bonds among the surface's own atoms: 2 Hf–O.", "reaction_energies_eV (negative is downhill)": [{"reaction": "OH(surface) + HF(g) → F(surface) + H₂O(g)", "mean_from_the_starting_surface": {"r²SCAN+rVV10": -0.55, "RPBE": -0.62, "rev-vdW-DF2": -0.5, "HSE06": -0.58}, "methods_on_its_sign": "they agree", "mean_from_2_to_4_in_the_cell": {"r²SCAN+rVV10": -0.47, "RPBE": -0.55, "rev-vdW-DF2": -0.42, "HSE06": -0.5}}, {"reaction": "OH(surface) + 1/2 F₂(g) → F(surface) + 1/2 O₂(g) + 1/2 H₂(g)", "mean_from_the_starting_surface": {"r²SCAN+rVV10": -0.87, "RPBE": -0.96, "rev-vdW-DF2": -0.79, "HSE06": -0.87}, "methods_on_its_sign": "they agree"}], "taking_off_an_atom": {"about": "The energy to take one atom of the surface into the gas, alone or with ligands from within 5 Å. PET-MAD-S ranked up to 12 unlike atoms that have enough within that reach, mostly with only their own and the nearest others, and DFT relaxed what the easiest of those left behind. That had no further search, so each value is an upper bound on its reaction's energy in this cell. A lone atom was taken from a modified site. Bonds and moves are net changes, since a like atom can drop into the hole. Only these products were tried.", "from_this_surface": [{"leaves_as": "HfF₄(g)", "its_unpaired_electrons_in_r²SCAN+rVV10": 0, "energy_eV": {"r²SCAN+rVV10": 5.34, "RPBE": 2.78, "rev-vdW-DF2": 4.45, "HSE06": 4.41}, "methods_on_the_sign": "they agree", "bonds_cut": {"Hf–F": 3, "Hf–O": 4}, "net_bonds_gained_by_the_rest": {"Hf–O": 2}, "its_ligands": "It had 2 of its 4 ligands, and took 2 from other atoms.", "atoms_tried": 3, "largest_move_of_the_rest_Å": 2.03}]}, "the_modified_layer": {"about": "All in r²SCAN+rVV10, as means over each group. For the surface's own atoms, two numbers are the values before and after the modification. Bonds are judged by distance. A back bond joins two of the starting surface's atoms, other than H and terminal groups, and counts as broken once it's 25% longer or another atom has gone into it. ICOHP (more negative for a stronger covalent bond, and not a bond energy) and the bond order ICOBI come from our DFT code's own, still provisional projection, and compare only between bonds of the same elements. Bader's charges are left out where their basins are in doubt. Löwdin's depend on the projection, and show only trends.", "added_atoms": [{"atoms": "3 F, bonded to 1 Hf", "height_over_those_Å": 1.78, "Bader_charge_e": -0.74, "Löwdin_charge_e": -0.48, "F–Hf": {"length_Å": 1.946, "ICOHP_eV": -6.49, "ICOBI": 0.73}}, {"atoms": "1 F, bonded to 2 Hf", "height_over_those_Å": 0.51, "Bader_charge_e": -0.78, "Löwdin_charge_e": -0.45, "F–Hf": {"length_Å": 2.102, "ICOHP_eV": -4.17, "ICOBI": 0.41}}], "lowest_and_highest_added_atom_over_the_starting_top_Å": [-2.53, -0.03], "mean_distance_to_the_nearest_like_added_atom_Å": {"F": 2.87}, "the_surface's_atoms": [{"atoms": "1 Hf, bonded to 1 F of the added atoms", "rise_Å": -0.13, "Bader_charge_e": [2.74, 2.73], "change_of_Löwdin_charge_e": -0.02, "back_bonds_an_atom": {"before": 7.0, "kept": 5.0, "broken": 1.0, "lost_in_the_exchange": 1.0}, "kept_back_bonds": {"to": "O", "length_Å": [2.169, 2.115], "ICOHP_eV": [-4.21, -4.77], "ICOBI": [0.519, 0.578]}}, {"atoms": "2 Hf, bonded to 2 F of the added atoms", "rise_Å": 0.08, "Bader_charge_e": [2.74, 2.78], "change_of_Löwdin_charge_e": 0.08, "back_bonds_an_atom": {"before": 6.0, "kept": 4.0, "broken": 0.5, "lost_in_the_exchange": 1.5}, "kept_back_bonds": {"to": "O", "length_Å": [2.099, 2.093], "ICOHP_eV": [-5.0, -5.07], "ICOBI": [0.61, 0.612]}}], "broken_back_bonds_in_the_cell": 3}, "levels_eV": {"about": "The edges are the highest filled and lowest empty levels on the mesh, from the vacuum over the top face. The whole slab's are often states of its untreated back, so the upper half's take only levels with a third or more of their weight above about the starting slab's middle, and can jump by 1 eV or more as a level crosses that share. They are a thin slab's, which may be surface states, and aren't the bulk's ionisation energy or electron affinity.", "edges": {"r²SCAN+rVV10": {"before": {"whole_slab": [-5.67, -1.39], "upper_half": [-5.67, -1.39]}, "after": {"whole_slab": [-6.86, -2.51], "upper_half": [-6.86, -2.36]}}, "HSE06": {"before": {"whole_slab": [-6.37, -1.06], "upper_half": [-6.37, -1.06]}, "after": {"whole_slab": [-7.6, -2.13], "upper_half": [-7.6, -1.97]}}}, "rise_of_the_vacuum_level_over_the_held_atoms'_potential": {"r²SCAN+rVV10": 1.16, "RPBE": 1.11, "rev-vdW-DF2": 1.12, "HSE06": 1.21}}, "other_structures": {"others_that_r²SCAN+rVV10_relaxed_to_within_0.01_to_0.2_eV_a_cell": 4, "some_with_other_sites_or_bonds (which needn't be the next lowest)": [{"r²SCAN+rVV10_energy_above_this_one_eV_a_cell": 0.2, "added_atoms": "3 F bonded to 2 Hf; 1 F bonded to 1 Hf. Broken bonds of the surface's own: 1. New ones: 1."}, {"r²SCAN+rVV10_energy_above_this_one_eV_a_cell": 0.24, "added_atoms": "2 F bonded to 1 Hf; 2 F bonded to 2 Hf. Broken bonds of the surface's own: 0."}]}, "structure": {"about": "Relaxed in r²SCAN+rVV10, in Cartesian Å, and without its 60 deepest atoms.", "cell": [[11.045, 0.0, 0.0], [-0.301, 10.819, 0.0], [0.0, 0.0, 32.0]], "added": ["F 4.25 5.31 14.97", "F 4.01 1.08 13.57", "F 5.44 3.45 13.03", "F 2.41 9.57 12.47"], "others": ["H 2.85 7.43 13.97", "H 2.86 2.76 13.70", "H 6.03 10.36 13.34", "O 2.90 6.84 13.21", "O 2.76 3.51 13.09", "Hf 4.22 5.16 13.06", "H 0.57 8.73 12.88", "O 6.57 0.23 12.71", "O 5.87 6.08 12.47", "O 0.31 8.08 12.22", "Hf 4.98 1.69 11.98", "O 0.78 5.04 11.80", "O 9.66 10.54 11.42", "Hf 1.88 6.81 11.40", "O 9.04 6.70 11.28", "O 3.23 5.30 11.23", "Hf 7.94 0.17 11.13", "Hf 1.95 3.37 11.12", "O 1.68 1.25 11.11", "Hf 7.12 5.92 11.03", "O 6.66 1.97 10.98", "O 8.39 4.32 10.95", "O 7.90 8.94 10.78", "Hf 9.92 8.53 10.70", "O 3.93 2.86 10.69", "O 4.47 0.23 10.64", "Hf 2.33 10.23 10.63", "Hf 10.24 5.13 10.61", "O 2.84 8.14 10.21", "O 0.02 3.13 10.21", "O 8.93 1.67 10.13", "Hf 10.85 1.03 10.01", "O 0.30 6.90 9.96", "O 0.46 9.85 9.80", "O 5.96 4.49 9.75", "Hf 7.57 3.06 9.53", "O 6.65 10.53 9.48"]}, "beyond_DFT": {"method": "The RPA is exact exchange and the random-phase approximation's correlation on PBEsol's orbitals, in our DFT code, as single points without spin on the r²SCAN+rVV10 structures, and rSE adds renormalised single excitations. The slabs have one shifted k-point, or 2×2 where that needed a large correction, and 10 Å or more of vacuum, and the response a cutoff of 200 eV, with our DFT code's own corrections for the mesh and that cutoff. A 2×2 mesh moved three such energies by at most 2%, and six with large corrections by 1 to 22% (about 0.02 eV at most). 400 eV moved three on Si(100) by about 1%. These values haven't been checked against measurements.", "k_mesh": "1×1", "reaction": "OH(surface) + HF(g) → F(surface) + H₂O(g)", "mean_from_the_starting_surface_eV": {"RPA": -0.5, "RPA+rSE": -0.53}, "doubts": ["rSE may overbind on a metal with an empty d shell: against 13 measured adsorptions on TiO₂ it did so by a mean 29% (0.23 eV), where the plain RPA erred by 8%."]}, "run_times": ["r²SCAN+rVV10 relaxation of the starting surface in our DFT code, with other functionals' single points (105 atoms): 673 s on 16 vCPUs (AMD EPYC).", "r²SCAN+rVV10 relaxations of a gas in our DFT code, with other functionals' single points, 6 runs (2 to 5 atoms): 29 to 1,851 s each on 8 vCPUs (AMD EPYC).", "r²SCAN+rVV10 relaxations with the treatment undone, in our DFT code (105 atoms): 708 s on 16 vCPUs (AMD EPYC).", "HSE06 single points in our DFT code, from r²SCAN+rVV10's states, 2 runs (101 to 105 atoms): 58 to 94 s each on one H200.", "basin hopping on the learned potentials PET-MAD-XS and PET-MAD-S (1.6), 2 runs (101 atoms): 1,388 to 1,787 s each on 16 vCPUs (AMD EPYC).", "random changes to structures, with no calculation, 2 runs: 7 to 9 s each on 4 vCPUs (AMD EPYC).", "relaxations with a learned potential, and not DFT, 3 runs (101 atoms): 2 to 28 s each on one shared H100.", "r²SCAN+rVV10 relaxations of a coverage's candidates in our DFT code, with other functionals' single points (101 atoms): 5,402 s on 16 vCPUs (AMD EPYC).", "r²SCAN+rVV10 relaxations of the surfaces that products leave behind, in our DFT code, with other functionals' single points (96 atoms): 893 s on 16 vCPUs (AMD EPYC).", "the RPA on PBEsol's orbitals, in our DFT code, 3 runs (2 to 105 atoms): 10 to 66 s each on one H200.", "the RPA on PBEsol's orbitals, in our DFT code (3 atoms): 14 s on one H100."]}